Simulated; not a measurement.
{"formula": "Ti4CSb2", "space_group": "I4/mmm", "property": "magnetic ground state among collinear orders", "method": {"name": "r²SCAN", "program": "dft", "known_error": "On metals with no moment on V to Ni or in an f shell in our tests, it told rightly whether a magnet has a net moment or is an antiferromagnet in 4 of 7, gave moments to 7 of 18 that have no magnetic order, and made weak magnets' moments several times too large. Its competing phases and elements may have used any of our builds. Put on one zero, their energies agreed within 0.13 meV per atom in nine of ten, but about one magnetic run in fifty ended in another state."}, "notes": ["The moments are spins alone, and a site's is that within a sphere whose radius is about 0.4 of its atom's shortest bond.", "A label such as Ti2 counts that element's sites, in the structure's order.", "The values with spin–orbit coupling rest on a further run, with no atom moved and the spins started along c. All the others leave it out.", "r²SCAN can give a metal moments that are too large, or that the real one lacks, and can choose the wrong order."], "caution": "Some of these results are doubtful; see the notes after them.", "structure": {"cell": {"a": 4.184, "c": 14.053}, "sites": [["Ti", "4c", 0, 0.5, 0], ["Ti", "4e", 0, 0, 0.1502], ["C", "2a", 0, 0, 0], ["Sb", "4e", 0, 0, 0.3535]], "relaxed_in": "r²SCAN", "starting_structure": "a calculated one from the Alexandria database"}, "values": {"magnetic_order": "antiferromagnetic", "kind_of_order_is_decided_in_this_method": true, "net_moment_μB_per_formula_unit": 0.0, "site_moments_μB": {"Ti2": [0.64, -0.64], "C": [0.05, -0.05]}, "with_spin_orbit": {"sizes_of_spin_moments_μB": {"Ti": {"from": 0.0, "to": 0.64}}}, "without_it_on_the_same_k_points": {"sizes_of_spin_moments_μB": {"Ti": {"from": 0.0, "to": 0.65}}}, "list_of_orders": [{"order": "the ground state's order (spins opposed in half of the Ti2–Ti2 pairs at 4.06 Å)", "energy_meV_per_magnetic_atom": -26}, {"order": "no moments", "energy_meV_per_magnetic_atom": 0}]}, "ground_state": {"method": "r²SCAN", "program": "dft", "energy_above_hull_meV_per_atom": 54}, "notes_on_the_results": {"notes": ["By their coarse meshes of k-points, the list's energies can be several meV off.", "Spins are opposed in half of the Ti2–Ti2 pairs at 4.08 Å and in all at 4.18 Å. The spins form alternating (110) layers, 3.0 Å apart.", "This is the lowest state found from ten collinear starts. The list's distances and energies, per magnetic atom, are from rougher runs with fewer k-points, on the structure relaxed from parallel spins. With the two compared states relaxed and with the full k-points, this state lies 40 meV per magnetic atom below the state without moments. The atoms that count as magnetic here are half of the Ti."]}}